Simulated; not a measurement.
{"formula": "TlCoFeF6", "space_group": "P-1", "property": "band gap", "method": {"name": "HSE06, without phonons or spin–orbit coupling, but for the values that name the coupling", "program": "dft", "known_error": "In our tests on 44 magnetic insulators of 3d metals, HSE06 missed the measured gap, mostly an edge of absorption, by 0.7 eV on average, and was usually too wide."}, "notes": ["Excitations within a partly filled d shell can absorb light far below this gap.", "That is with the moments along c, and is only an estimate, since a magnet's band edges may be other states in the two methods.", "Coordinates of k are in the reciprocal axes of the conventional cell.", "The remaining notes are on the crystal's structure and ground state.", "r²SCAN+U can choose the wrong magnetic order, or give one to a crystal that really has none.", "With a U, an order of the d orbitals can distort a crystal far more than it really does."], "caution": "The crystal's structure or ground state is in some doubt; see the notes after the results.", "values": {"band_gap_eV": 2.78, "gap_type": "direct", "valence_top_at": "zone-boundary point k = (0, 0.5, 0)", "conduction_bottom_at": "zone-boundary point k = (0, 0.5, 0)", "least_direct_gap_eV": 2.78, "band_gap_with_spin_orbit_eV": 2.76, "sizes_of_the_largest_moments_within_atomic_spheres_μB": {"Fe": 4.11, "Co": 2.64, "F": 0.11}}, "structure": {"cell": {"a": 7.309, "b": 7.392, "c": 7.404, "alpha": 60.09, "beta": 60.59, "gamma": 60.62}, "sites": [["Tl", "2i", 0.3675, 0.3239, 0.3185], ["Co", "1a", 0, 0, 0], ["Co", "1d", 0.5, 0, 0], ["Fe", "1b", 0, 0, 0.5], ["Fe", "1c", 0, 0.5, 0], ["F", "2i", 0.0595, 0.0745, 0.6755], ["F", "2i", 0.0642, 0.6718, 0.0758], ["F", "2i", 0.0639, 0.6893, 0.6895], ["F", "2i", 0.3087, 0.3246, 0.9465], ["F", "2i", 0.3101, 0.9484, 0.3267], ["F", "2i", 0.3253, 0.9182, 0.9298]], "relaxed_in": "r²SCAN+U (U = 2.3 eV on Co and 2.5 eV on Fe)", "starting_structure": "a calculated one from the Alexandria database"}, "ground_state": {"method": "r²SCAN+U", "program": "dft", "energy_above_hull_meV_per_atom": 18, "band_gap_eV": 1.94, "band_gap_with_spin_orbit_eV": 1.92, "magnetic_order": "ferrimagnetic"}, "notes_on_the_results": {"notes": ["Both edges belong to the spin of the negative moments.", "The conduction bands are as low at the zone-boundary point k = (0.5, 0, 0.5), to within 0.01 eV.", "The gap with spin–orbit coupling is HSE06's, less the 0.02 eV that the coupling takes from the gap in r²SCAN+U on this structure.", "The remaining notes are on the crystal's structure and ground state.", "The crystal's relaxation moved far from the starting structure.", "The crystal's relaxation began in space group Imma with 18 atoms in the primitive cell, and didn't keep that symmetry.", "Its opposed Co and Fe moments are equal, as in an antiferromagnet, and it counts as ferrimagnetic only because no symmetry relates their sites."]}, "run_times": {"this_property": ["HSE06 single point with band energies (18 atoms, 3×3×3 k-mesh, bands at 7 k-points, spin-polarised): 80 s on 16 vCPUs (Intel Xeon)."]}}